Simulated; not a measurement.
{"formula": "MgPd6Au5", "space_group": "Immm", "property": "Bader charges", "method": {"name": "r²SCAN, with Bader's analysis of the density", "program": "our DFT code", "known_error": "In our tests on over 100 crystals, our DFT code's and VASP's mean charges of an element differed by 0.01 e in the median, and by about 0.3 e at most, in perchlorates, where our DFT code's match a calculation with all the electrons."}, "notes": ["Sites are numbered by element in the order of the structure's list, and are given only where an element's atoms differ by 0.05 e or more.", "A Bader charge is not an oxidation state: in a salt it's usually smaller, and in an alloy it also counts how the atoms share the space.", "Our own script averages the atoms' charges, and gives any maximum of the density on a bond between two like atoms of a non-metal or metalloid to those atoms.", "Electrons between the atoms, as in an electride, count as an atom's unless the density has a maximum there.", "The values leave out spin–orbit coupling."], "structure": {"cell": {"a": 4.118, "b": 7.612, "c": 12.305}, "sites": [["Mg", "2a", 0, 0, 0], ["Pd", "4h", 0, 0.2526, 0.5], ["Pd", "8l", 0, 0.2481, 0.1657], ["Au", "2d", 0.5, 0, 0.5], ["Au", "4i", 0, 0, 0.3333], ["Au", "4j", 0.5, 0, 0.1645]], "relaxed_in": "r²SCAN", "starting_structure": "a calculated one from the Alexandria database"}, "values": {"mean_charges_e": {"Mg": 1.63, "Pd": -0.1, "Au": -0.2}, "charges_of_unlike_sites_e": {"Pd1": -0.18, "Pd2": -0.06, "Au1": -0.1, "Au2": -0.11, "Au3": -0.35}, "mean_basin_volumes_Å3": {"Mg": 5.5, "Pd": 16.3, "Au": 18.0}}, "ground_state": {"method": "r²SCAN", "program": "our DFT code", "energy_above_hull_meV_per_atom": 10, "magnetic_order": "none"}, "run_times": {"this_property": ["Our DFT code, r²SCAN single point with Bader charges (12 atoms, 540 k-points): 16 s on 16 vCPUs (AMD EPYC)."]}}